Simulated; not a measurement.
{"formula": "Y4SbPS2", "space_group": "P2/m", "property": "plasma frequency and Fermi velocity", "method": {"name": "r²SCAN", "program": "The DFT code and BoltzTraP2 26.3.1", "known_error": "In our tests on 28 metals, its plasma frequencies missed the measured ones by 13% in the median and were mostly too high, most of all in the magnets Fe and FeSn, at 1.7 and 2.6 times the measured."}, "notes": ["BoltzTraP2 interpolated the bands from 2194 irreducible k-points. The sums over the Fermi surface are at 300 K, without spin–orbit coupling. The plasma frequency is Drude's, unscreened. All electrons are taken to have one mean free path λ, which isn't calculated. Correlations that make electrons heavier are left out."], "structure": {"cell": {"a": 6.996, "b": 4.059, "c": 7.101, "beta": 109.48}, "sites": [["Y", "2m", 0.2496, 0, 0.7351], ["Y", "2n", 0.2618, 0.5, 0.2705], ["Sb", "1a", 0, 0, 0], ["P", "1f", 0, 0.5, 0.5], ["S", "1e", 0.5, 0.5, 0], ["S", "1g", 0.5, 0, 0.5]], "relaxed_in": "r²SCAN", "starting_structure": "a calculated one from the Alexandria database"}, "values": {"plasma_frequency_eV": 3.99, "rms_fermi_velocity_1e5_m_per_s": 6.54, "resistivity_times_mean_free_path_1e-16_ohm_m2": 21.1, "lowest_plasma_frequency_eV": 3.63, "highest_plasma_frequency_eV": 4.34, "resistivity_times_mean_free_path_along_best_axis_1e-16_ohm_m2": 18.4, "resistivity_times_mean_free_path_along_worst_axis_1e-16_ohm_m2": 24.6}, "ground_state": {"method": "r²SCAN", "program": "dft", "energy_above_hull_meV_per_atom": 65, "magnetic_order": "none"}, "notes_on_the_results": {"notes": ["The plasma frequency is 4.34 eV at 3° from a, 3.97 along b and 3.63 at 3° from the normal to the ab plane, with a root mean square of 3.99. On their own k-mesh, these sums have 0.34 states per eV and atom at the Fermi level.", "The resistivity times λ is 18.4 × 10⁻¹⁶ Ω m² at 4° from a, 21.3 along b and 24.6 at 4° from the normal to the ab plane, with a harmonic mean of 21.1."]}, "run_times": {"this_property": ["r²SCAN single point with band energies, 7 runs (8 atoms, 240 k-points): from 6 s (bands at 113 k-points) to 61 s (bands at 2,194 k-points) on 16 vCPUs, summing to 2.4 min.", "BoltzTraP2, band interpolation and Boltzmann transport, 4 runs (8 atoms, 4 bands): from 5 s (113 irreducible k-points) to 29 s (2,194 irreducible k-points) on 4 vCPUs (AMD EPYC), summing to 49 s.", "Together these used 41 vCPU-minutes."]}}